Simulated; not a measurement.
{"material": "amorphous SiO₂/largely crystalline HfO₂ with an oxide layer of 50% B and 50% Mg", "family": "dipole layers between amorphous silica and largely crystalline hafnia", "design": {"dopant": "Mg", "codopant": "B", "share": 50}, "added_cations_1e14_per_cm2": {"B": 3.63, "Mg": 3.63}, "method": "Learned potentials made this structure. NEP89 quenched the two films, and PET-MAD relaxed them, and then, with every mass set to 25 u, melted the middle of the stack at 5000 K, held it at 3200 K for 4.5 ps, cooled it to 1400 K in 9 ps and then to 100 K, and relaxed it. r²SCAN at 500 eV (PAW, Γ point, dipole correction) then relaxed it for up to 12 steps, towards 0.12 eV/Å. Atoms tagged 0 stayed where the potentials put them, and those tagged 2 moved as one body. The undoped stacks' and crystalline oxides' values were calculated beforehand in the DFT code, with the same PAW files. A threshold shift is the vacuum step of a blank, which is the same stack with a layer of HfO₂, less this stack's.", "check_against_measurements": "This method missed its check: for six elements, differences between mean shifts were 0.32 V off, where 0.25 was allowed and predicting no change gives 0.44. That supports a large change's direction, and not its size. The other quantities are unchecked.", "limits": "There is no silicon channel, gate metal or fixed charge, and the layer was put at the interface by hand. The potentials have no explicit long-range electrostatics. PET-MAD's energies favour large dipoles more than r²SCAN's do, so it probably exaggerates differences between layers. The slab's free faces can set its gap. The melt's height is fixed by an assumed volume for each oxide, which the added thickness mostly repeats.", "note": "This is one small glass. Its step scatters from glass to glass by 0.6 to 1.2 V, depending on the layer, so only the mean of many is a prediction. A state's shares are as the DFT code divides it among the atoms, and another division would give other shares.", "zero_of_the_shifts": "The blank only adds HfO₂ to HfO₂, which should shift nothing, yet its vacuum step lies 0.26 ± 0.05 V from that of the stack with no layer, for an unknown cause. So the zero of these shifts is unsure by about that much, and those from the blank were mostly more negative than the measured ones. This layer's mean shift is negative from the blank and positive from the stack with no layer, so the calculation doesn't show which way it moves a threshold.", "threshold_shift_of_all_cells_V": {"mean": -0.23, "standard_error": 0.079, "cells": 127, "mean_from_the_stack_with_no_layer": 0.039}, "r2SCAN": {"vacuum_step_hafnia_less_silica_eV": -0.463, "slab_gap_eV": 4.167, "highest_filled_state_shares": {"O": 0.96, "Si": 0.0, "Hf": 0.04, "B": 0.0, "Mg": 0.0}, "lowest_empty_state_shares": {"O": 0.46, "Si": 0.02, "Hf": 0.48, "B": 0.01, "Mg": 0.04}, "threshold_shift_V": -1.443, "largest_force_left_eV_per_angstrom": 0.1, "dopants": {"B": {"effective_coordination_number": 2.95, "oxygen_bond_angstrom": 1.369, "share_of_its_oxygens_on_Si": 0.33, "share_of_its_oxygens_on_Hf": 0.58}, "Mg": {"effective_coordination_number": 4.41, "oxygen_bond_angstrom": 2.068, "share_of_its_oxygens_on_Si": 0.41, "share_of_its_oxygens_on_Hf": 0.71}}, "Si_O_Si_bridges": 40, "oxygens_on_one_Si": 16, "O_O_bonds": 0}, "structure_from_the_learned_potentials": {"cell_angstrom": [10.5, 10.5, 29.0], "elements": "O O O O O Si O Si O O O O Si O Si O Si O Si O O O O Si O Si Si Si O Si O O O Si O Si Si O Si Si O O Si O O Si O Si O O O O O O O Si Si O O O O Si O O O O O O Si O O Si O Hf O O O O Hf Hf O O Hf O O Hf O O Hf O Hf O O O O O Hf O Hf O O O O O O O Hf O O O Hf Hf Hf O O Hf O Hf Hf O O O Hf Hf Hf O O O O O O Hf Hf Hf O O Hf O O O O O O Hf O B O Mg O O Mg O B Mg O O B O Mg O O B", "tags": "000101110101011001100000000101101110000000101101110011000101111110111101122221211211221121212222121122221221211221121212221111222112111211111212111111111111111111", "positions_angstrom": [[1.98, 3.914, 8.199], [7.871, 2.614, 8.317], [5.545, 5.747, 6.821], [4.9, 7.687, 10.391], [4.013, 0.08, 6.241], [1.748, 1.016, 12.41], [3.006, 9.371, 10.642], [1.045, 6.346, 11.133], [9.98, 6.447, 5.439], [9.74, 4.205, 13.331], [4.756, 4.007, 8.589], [6.71, 0.976, 12.433], [0.583, 4.335, 8.929], [6.705, 9.553, 10.44], [3.443, 7.856, 11.022], [0.914, 9.46, 9.178], [7.845, 2.907, 6.702], [4.343, 3.498, 12.915], [2.123, 10.417, 9.767], [8.814, 4.104, 6.181], [8.344, 1.584, 5.866], [6.611, 7.559, 8.498], [1.002, 4.284, 5.785], [5.262, 9.753, 6.857], [1.362, 9.98, 6.665], [8.335, 0.04, 6.389], [10.143, 5.045, 6.28], [10.271, 2.803, 13.971], [5.351, 8.254, 6.234], [3.988, 7.052, 14.003], [1.092, 2.309, 13.147], [2.798, 0.661, 8.492], [1.089, 5.908, 12.708], [6.911, 9.876, 12.012], [5.71, 9.127, 12.839], [9.176, 7.733, 6.078], [5.084, 4.227, 7.019], [10.095, 8.07, 7.374], [2.203, 3.553, 6.611], [0.196, 9.522, 7.73], [6.27, 3.27, 6.451], [4.989, 9.603, 8.444], [7.869, 2.188, 12.514], [9.394, 0.018, 7.644], [8.564, 2.251, 11.032], [5.773, 4.045, 9.89], [2.123, 1.965, 6.306], [3.269, 5.499, 16.443], [8.388, 9.515, 12.439], [7.41, 4.278, 9.904], [6.756, 10.362, 6.728], [8.835, 9.25, 5.46], [1.938, 0.23, 15.728], [0.754, 1.063, 17.467], [10.26, 2.956, 9.101], [2.582, 0.539, 6.893], [6.294, 7.138, 6.951], [0.856, 10.207, 12.71], [7.734, 7.048, 6.27], [3.312, 7.611, 12.628], [0.077, 7.63, 11.076], [10.261, 5.693, 13.635], [7.062, 3.49, 12.978], [2.452, 6.73, 10.433], [1.79, 1.145, 10.786], [10.331, 5.324, 7.882], [5.279, 2.734, 10.82], [0.571, 5.019, 10.364], [8.622, 3.072, 9.642], [5.308, 6.173, 13.85], [3.7, 4.014, 6.203], [5.817, 8.619, 9.452], [5.245, 2.391, 15.032], [1.835, 7.279, 22.033], [5.332, 0.596, 23.561], [0.084, 0.91, 21.734], [5.331, 3.403, 23.499], [0.132, 6.72, 17.653], [8.835, 2.029, 22.028], [5.327, 2.738, 16.946], [6.205, 8.21, 17.499], [1.832, 0.596, 23.556], [3.58, 7.833, 19.112], [0.051, 5.789, 15.239], [5.336, 8.656, 23.507], [5.336, 7.28, 22.037], [3.175, 0.642, 13.102], [8.661, 1.993, 19.878], [3.585, 9.945, 23.132], [3.63, 1.945, 17.589], [0.086, 9.947, 23.13], [8.612, 8.797, 15.764], [3.584, 0.911, 21.741], [8.835, 5.844, 23.558], [5.33, 5.843, 23.56], [7.088, 8.688, 21.556], [10.27, 7.784, 15.89], [0.084, 6.163, 21.739], [5.797, 4.287, 14.294], [5.323, 7.23, 19.915], [1.833, 5.843, 23.554], [3.584, 6.163, 21.738], [1.831, 3.404, 23.493], [7.084, 6.164, 21.745], [2.978, 6.308, 15.032], [3.578, 3.433, 21.543], [0.082, 4.692, 23.123], [2.0, 1.741, 19.927], [0.084, 8.684, 21.552], [10.374, 10.132, 19.429], [0.081, 4.739, 17.029], [3.58, 4.693, 23.125], [5.333, 2.029, 22.032], [8.764, 7.496, 19.819], [5.626, 10.023, 19.679], [7.086, 9.946, 23.137], [5.311, 2.048, 19.816], [1.833, 2.028, 22.025], [3.709, 0.862, 19.331], [1.838, 8.654, 23.502], [8.833, 3.405, 23.497], [0.079, 3.434, 21.54], [7.072, 9.668, 16.588], [0.138, 1.546, 19.295], [0.058, 8.25, 19.218], [3.185, 9.647, 18.548], [7.082, 3.437, 21.546], [7.084, 0.914, 21.747], [8.836, 8.656, 23.51], [8.562, 5.097, 17.512], [6.824, 3.701, 18.114], [7.082, 4.694, 23.13], [6.914, 8.359, 19.398], [6.951, 0.986, 19.309], [7.962, 9.89, 18.483], [8.839, 0.597, 23.558], [10.097, 8.628, 12.691], [0.836, 8.369, 14.375], [0.681, 9.155, 17.133], [4.268, 8.563, 14.664], [1.786, 7.445, 19.882], [3.593, 8.687, 21.551], [9.017, 1.8, 13.61], [8.836, 7.282, 22.038], [10.326, 3.473, 18.532], [1.142, 10.422, 16.779], [6.506, 1.112, 17.323], [8.483, 3.937, 19.307], [0.161, 3.033, 15.53], [9.243, 6.93, 13.472], [4.858, 1.548, 13.306], [4.612, 4.611, 16.215], [5.359, 9.284, 14.161], [2.37, 9.613, 14.208], [7.142, 4.173, 15.812], [5.967, 10.162, 14.952], [4.79, 3.737, 11.677], [2.1, 4.4, 16.765], [1.938, 2.242, 16.349], [5.032, 4.96, 11.068], [3.399, 6.589, 17.616], [7.502, 4.378, 17.095]]}, "structure_after_r2SCAN": {"cell_angstrom": [10.5, 10.5, 29.0], "elements": "O O O O O Si O Si O O O O Si O Si O Si O Si O O O O Si O Si Si Si O Si O O O Si O Si Si O Si Si O O Si O O Si O Si O O O O O O O Si Si O O O O Si O O O O O O Si O O Si O Hf O O O O Hf Hf O O Hf O O Hf O O Hf O Hf O O O O O Hf O Hf O O O O O O O Hf O O O Hf Hf Hf O O Hf O Hf Hf O O O Hf Hf Hf O O O O O O Hf Hf Hf O O Hf O O O O O O Hf O B O Mg O O Mg O B Mg O O B O Mg O O B", "tags": "000101110101011001100000000101101110000000101101110011000101111110111101122221211211221121212222121122221221211221121212221111222112111211111212111111111111111111", "positions_angstrom": [[1.98, 3.914, 8.199], [7.871, 2.614, 8.317], [5.545, 5.747, 6.821], [4.948, 7.711, 10.397], [4.013, 0.08, 6.241], [1.805, 1.015, 12.412], [3.005, 9.33, 10.666], [1.122, 6.319, 11.18], [9.98, 6.447, 5.439], [9.832, 4.176, 13.464], [4.756, 4.007, 8.589], [6.832, 0.969, 12.39], [0.583, 4.335, 8.929], [6.761, 9.574, 10.415], [3.504, 7.824, 11.057], [0.914, 9.46, 9.178], [7.845, 2.907, 6.702], [4.405, 3.711, 13.026], [2.136, 10.386, 9.775], [8.814, 4.104, 6.181], [8.344, 1.584, 5.866], [6.611, 7.559, 8.498], [1.002, 4.284, 5.785], [5.262, 9.753, 6.857], [1.362, 9.98, 6.665], [8.335, 0.04, 6.389], [10.143, 5.045, 6.28], [10.382, 2.757, 14.036], [5.351, 8.254, 6.234], [4.179, 7.003, 14.053], [1.167, 2.322, 13.13], [2.798, 0.661, 8.492], [1.243, 5.756, 12.703], [7.005, 9.862, 11.998], [5.763, 9.188, 12.821], [9.176, 7.733, 6.078], [5.084, 4.227, 7.019], [10.095, 8.07, 7.374], [2.203, 3.553, 6.611], [0.196, 9.522, 7.73], [6.27, 3.27, 6.451], [4.989, 9.603, 8.444], [7.987, 2.168, 12.527], [9.394, 0.018, 7.644], [8.666, 2.226, 11.035], [5.739, 4.032, 9.924], [2.123, 1.965, 6.306], [3.584, 5.335, 16.501], [8.459, 9.429, 12.43], [7.38, 4.203, 9.951], [6.756, 10.362, 6.728], [8.835, 9.25, 5.46], [2.287, 0.193, 15.687], [1.137, 0.938, 17.483], [10.26, 2.956, 9.101], [2.582, 0.539, 6.893], [6.294, 7.138, 6.951], [0.942, 10.218, 12.826], [7.734, 7.048, 6.27], [3.482, 7.506, 12.654], [0.224, 7.656, 11.257], [10.483, 5.618, 13.726], [7.159, 3.478, 12.919], [2.519, 6.697, 10.456], [1.766, 1.103, 10.784], [10.331, 5.324, 7.882], [5.167, 2.805, 10.937], [0.552, 5.071, 10.338], [8.629, 3.048, 9.651], [5.56, 6.201, 13.92], [3.7, 4.014, 6.203], [5.848, 8.64, 9.452], [5.54, 2.24, 14.879], [2.245, 6.93, 22.049], [5.743, 0.247, 23.577], [0.495, 0.56, 21.751], [5.742, 3.054, 23.515], [0.468, 6.586, 17.704], [9.246, 1.68, 22.044], [5.734, 2.427, 16.808], [6.831, 7.807, 17.425], [2.243, 0.247, 23.572], [3.99, 7.624, 19.222], [0.413, 5.681, 15.295], [5.746, 8.307, 23.523], [5.746, 6.931, 22.054], [3.29, 0.71, 12.999], [9.019, 1.686, 19.877], [3.996, 9.595, 23.148], [4.04, 1.738, 17.558], [0.496, 9.597, 23.147], [9.174, 8.826, 15.654], [3.994, 0.561, 21.757], [9.245, 5.494, 23.574], [5.74, 5.493, 23.577], [7.499, 8.339, 21.572], [10.746, 7.699, 15.93], [0.494, 5.813, 21.755], [6.012, 4.286, 14.345], [5.742, 6.891, 19.922], [2.243, 5.493, 23.57], [3.994, 5.814, 21.754], [2.241, 3.054, 23.51], [7.494, 5.815, 21.762], [3.253, 6.196, 15.118], [3.988, 3.083, 21.56], [0.492, 4.343, 23.139], [2.39, 1.499, 19.937], [0.494, 8.334, 21.569], [10.808, 9.918, 19.428], [0.358, 4.603, 17.097], [3.991, 4.344, 23.141], [5.743, 1.679, 22.048], [9.194, 7.179, 19.871], [6.029, 9.616, 19.626], [7.496, 9.597, 23.153], [5.733, 1.684, 19.868], [2.243, 1.679, 22.041], [4.077, 0.661, 19.299], [2.248, 8.305, 23.518], [9.243, 3.055, 23.513], [0.49, 3.085, 21.556], [7.557, 9.39, 16.595], [0.516, 1.348, 19.314], [0.46, 8.024, 19.314], [3.543, 9.417, 18.618], [7.493, 3.088, 21.562], [7.495, 0.564, 21.763], [9.246, 8.306, 23.526], [8.838, 4.921, 17.517], [7.132, 3.445, 18.053], [7.493, 4.344, 23.146], [7.344, 7.975, 19.366], [7.346, 0.606, 19.329], [8.406, 9.562, 18.518], [9.249, 0.248, 23.574], [10.194, 8.622, 12.869], [1.198, 8.242, 14.333], [1.186, 9.034, 17.107], [4.42, 8.54, 14.67], [2.19, 7.171, 19.917], [4.003, 8.337, 21.567], [9.112, 1.775, 13.644], [9.246, 6.933, 22.054], [10.614, 3.294, 18.572], [1.55, 10.321, 16.762], [6.891, 0.813, 17.332], [8.731, 3.644, 19.33], [0.341, 2.922, 15.584], [9.478, 6.867, 13.622], [4.944, 1.711, 13.046], [4.879, 4.389, 16.203], [5.578, 9.183, 14.192], [2.614, 9.609, 14.129], [7.414, 4.035, 15.787], [6.392, 9.797, 15.028], [4.774, 3.909, 11.761], [2.389, 4.253, 16.815], [2.262, 2.158, 16.359], [5.067, 5.055, 11.05], [3.803, 6.399, 17.682], [7.789, 4.198, 17.081]]}, "run_times": ["melt and quench of 2 cells with the learned potential PET-MAD, 64 runs (162 atoms): 2,674 to 4,575 s each on 4 vCPUs (AMD EPYC, Intel Xeon).", "r²SCAN relaxation, 128 runs (162 atoms): 99 to 1,332 s each on 16 vCPUs (AMD EPYC, Intel Xeon).", "HSE06 single point, 4 runs (162 atoms): 365 to 832 s each on 16 vCPUs (AMD EPYC, Intel Xeon)."]}